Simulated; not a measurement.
{"formula": "PuTcF7", "space_group": "P2_1", "property": "refractive index and optical absorption", "method": {"name": "r²SCAN by independent particles, moved to HSE06's gap, without excitons, local fields, phonons or spin–orbit coupling", "program": "dft", "known_error": "In our test on PbTe, whose gap spin–orbit coupling nearly closes, this method falsely made it a solar cell of 28% efficiency."}, "notes": ["Spin–orbit coupling, which is left out, splits a partly filled f shell, and may change the gap and this spectrum markedly.", "The onsets share the error of HSE06's gap. We have no test on such magnets, and in our tests on four magnetic dioxides of actinides HSE06 missed the measured gap by 0.3 eV on average.", "The remaining notes are on the crystal's structure and ground state.", "A partly filled 5f shell has several states in r²SCAN, and a calculation can end in one that is up to 0.1 eV per atom above the lowest, with another gap and another ranking of the magnetic orders.", "r²SCAN puts the filled 5f levels of plutonium too high and the empty ones too low, so the real gap may be much wider than r²SCAN's, as it was by 1.5 to 2 eV in our tests of three dioxides.", "The ground state's two gaps alone don't show whether spin–orbit coupling has inverted the bands.", "With spin–orbit coupling a gap in r²SCAN is usually too narrow, unless the bands are inverted, so it needn't be nearer the real one than the gap without.", "r²SCAN can choose the wrong magnetic order, or give one to a crystal that really has none."], "caution": "Some of these results are doubtful; see the notes after them.", "structure": {"cell": {"a": 6.1, "b": 5.65, "c": 8.32, "beta": 101.01}, "sites": [["Pu", "2a", 0.1705, 0, 0.1858], ["Tc", "2a", 0.3014, 0.0096, 0.7199], ["F", "2a", 0.0664, 0.6752, 0.0235], ["F", "2a", 0.0375, 0.8156, 0.7129], ["F", "2a", 0.1196, 0.2933, 0.7157], ["F", "2a", 0.2487, 1.0035, 0.4836], ["F", "2a", 0.3621, 0.0209, 0.9589], ["F", "2a", 0.4398, 0.7088, 0.2827], ["F", "2a", 0.5032, 0.2339, 0.2675]], "relaxed_in": "r²SCAN", "starting_structure": "a guess, made by putting other elements into another crystal's structure, and relaxing or resizing it with learned potentials"}, "values": {"refractive_index_at_long_wavelengths": 1.74, "electronic_permittivity": 3.03, "refractive_index_at_589_nm": 2.01, "refractive_index_at_589_nm_by_polarisation": {"nearly perpendicular to the ab plane": 1.87, "along b": 2.04, "at 7° from a": 2.1}, "birefringence_at_long_wavelengths": 0.068, "birefringence_at_589_nm": 0.235, "abbe_number": null, "onset_of_direct_absorption_at_1_per_μm_eV": 2.24, "onset_above_band_gap_eV": 0.01, "onset_of_direct_absorption_at_10_per_μm_eV": 2.39, "direct_absorption_at_589_nm_per_μm": 0, "efficiency_of_an_ideal_solar_cell_0.5_μm_thick_by_direct_absorption_percent": 17.6}, "ground_state": {"method": "r²SCAN", "program": "dft", "energy_above_hull_meV_per_atom": 0, "magnetic_order": "ferrimagnetic"}, "notes_on_the_results": {"notes": ["Spin–orbit coupling takes much of r²SCAN's gap, so this spectrum, which lacks it, may be far from the real one.", "Every transition is moved up by 1.69 eV, which makes the least direct gap 2.23 eV, as in HSE06. That is also its band gap.", "The transition across r²SCAN's least direct gap, at Γ, is forbidden or nearly so: its Kane energy 2|p|²/m is under 0.01 eV. No transition at that point up to 3.0 eV higher has a mean Kane energy of 1 eV.", "The polarisations' onsets lie close together: their spread, from where one reaches 1 per μm to where all do, is 0.06 eV.", "Up to 9 eV, the mean ε₂, smoothed by 0.1 eV, has 6 peaks, of which the lowest in energy and the most prominent are 3.0 at 2.5 eV, 1.3 at 3.2 eV, 0.43 at 4.9 eV and 2.2 at 7.9 eV.", "The mean index rises by 0.2166 from 656 to 486 nm, for an Abbe number of 4.7, which doesn't count, since the crystal absorbs at or near those wavelengths.", "Sunlight (AM1.5G) offers 10.2 mA/cm² above the band gap of 2.23 eV, of which a film 500 nm thick on a mirror, with no reflection at its front, absorbs 9.9. With only the radiative loss of a perfect absorber with that gap, a film's efficiency would be 17.6%. That is as uncertain as the absorption near the edge.", "The shift exceeds the gap that it corrects, so the strength of the absorption near the edge is uncertain. Where that absorption is strong, the index is uncertain too, even at long wavelengths. In a magnet one shift for all transitions is crude, and those within an ion's own shell, which colour many such crystals, are missing. With Pu, spin–orbit coupling could lower the edge by anything from almost nothing to about 1.2 eV, and no value from this spectrum is corrected for that. If p, d or f levels of Pu form a band edge, spin–orbit coupling mixes them, which can brighten a weak or forbidden transition, though not one that parity forbids. r²SCAN misplaces the f levels of Pu, so the transitions from or to them are unreliable.", "The remaining notes are on the crystal's structure and ground state.", "The ground state's moments on plutonium are the spins alone, without the orbital moments that spin–orbit coupling brings. The real moments on plutonium, and their order, may be quite different, or they may vanish."]}, "run_times": {"this_property": ["HSE06 single point with band energies, 2 runs (18 atoms, 24 k-points, bands at 4 k-points, spin-polarised): 5.3 to 5.5 min each on 16 vCPUs (AMD EPYC).", "PBEsol+U single point, 2 runs (18 atoms, 12 k-points, spin-polarised): 24 s to 3.0 min each on 4 vCPUs (Intel Xeon).", "PBEsol+U search for the lowest filling of the orbitals (18 atoms, 12 k-points, spin-polarised, light settings): 4.0 min on 4 vCPUs (Intel Xeon).", "r²SCAN single point with independent-particle optics, with its SCF unconverged (18 atoms, 144 k-points, 93 empty bands, spin-polarised): 10 min on 16 vCPUs (Intel Xeon).", "r²SCAN single point with independent-particle optics, 2 runs (18 atoms, 144 k-points, spin-polarised): 16 min (1 k-point for the optics, 58 empty bands) and 42 min (93 empty bands, k·p interpolation between the k-points) on 16 vCPUs (Intel Xeon).", "Together these used 21 vCPU-hours."]}}